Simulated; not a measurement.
{"material": "amorphous Si₈₆Zr₁₄ oxynitride with 66% N", "nominal_atomic_percent": {"N": 39.64, "O": 20.42, "Si": 34.35, "Zr": 5.59}, "how_its_cells_were_made": "The learned potential PET-MAD-S 1.6 cooled 6 melts of about 99 atoms (starting temperature 3800 to 4300 K) at 83 to 94 K/ps, with its pressure corrected to DFT's, to 45% of their starting temperature, and then to 300 K in a few ps. VASP, in r²SCAN+rVV10 without spin, then relaxed each glass's atoms and volume at 0 K. Springs kept the hot anions from pairing. So fast a quench leaves more disorder than a real glass has, and the composition may really crystallise or unmix.", "cell": "Number 2 of 6. One cell's values scatter about the glass's.", "atoms_in_the_cell": {"N": 38, "O": 21, "Si": 34, "Zr": 5}, "structure": {"method": "A learned potential's quench, last relaxed in r²SCAN+rVV10 by our DFT code.", "cubic_cell_side_angstrom": 10.505, "positions_angstrom": {"N": [[5.36, 2.69, 5.9], [3.7, 0.34, 6.9], [5.62, 1.15, 8.07], [2.61, 6.72, 0.78], [4.98, 9.42, 1.32], [2.96, 0.81, 9.55], [7.78, 4.96, 0.08], [6.9, 0.28, 5.55], [6.98, 7.18, 1.8], [2.53, 2.27, 4.78], [8.85, 1.96, 4.26], [2.66, 4.16, 6.28], [6.36, 8.66, 3.64], [1.81, 4.94, 9.08], [3.57, 8.18, 6.17], [0.67, 4.6, 0.73], [4.69, 0.26, 4.49], [7.05, 2.79, 9.91], [1.44, 9.71, 7.65], [9.72, 0.89, 8.98], [7.05, 0.53, 2.63], [8.24, 2.22, 6.93], [3.88, 3.23, 8.5], [5.4, 6.33, 10.22], [9.64, 3.74, 8.74], [4.13, 5.91, 7.89], [2.25, 9.6, 0.74], [7.79, 4.35, 5.32], [5.8, 7.78, 7.72], [7.3, 0.06, 10.28], [3.61, 8.46, 9.08], [5.15, 1.17, 0.38], [4.27, 4.17, 3.72], [6.82, 4.43, 7.9], [5.74, 6.11, 5.5], [5.91, 3.92, 1.75], [0.69, 1.88, 6.96], [4.36, 6.9, 2.81]], "O": [[7.71, 7.43, 9.56], [9.92, 6.28, 9.56], [1.76, 5.46, 2.96], [3.55, 2.07, 2.23], [1.96, 0.28, 2.95], [1.23, 10.07, 5.09], [9.62, 9.16, 10.15], [8.12, 9.33, 8.01], [9.17, 8.71, 3.4], [8.47, 2.67, 1.69], [8.15, 6.92, 6.83], [9.82, 0.46, 2.08], [0.08, 3.85, 5.4], [1.05, 2.85, 2.67], [2.07, 8.11, 3.27], [1.12, 8.06, 9.53], [9.55, 10.48, 6.14], [9.65, 4.51, 3.18], [10.48, 7.65, 1.41], [3.52, 4.2, 0.8], [7.92, 6.53, 4.16]], "Si": [[4.75, 7.19, 8.94], [0.63, 0.14, 6.47], [3.12, 9.26, 7.49], [7.83, 7.87, 3.23], [9.72, 2.21, 7.89], [7.45, 7.87, 7.98], [8.62, 10.15, 9.33], [2.22, 1.84, 3.17], [5.46, 8.09, 2.25], [0.16, 4.82, 9.59], [9.21, 3.66, 4.53], [2.26, 5.11, 0.25], [0.59, 4.39, 2.41], [6.26, 10.32, 4.03], [3.87, 3.36, 5.18], [8.59, 1.36, 2.66], [7.02, 6.5, 0.2], [6.27, 0.1, 1.16], [7.98, 4.05, 9.08], [4.32, 3.49, 2.12], [6.91, 3.37, 6.54], [5.3, 0.88, 6.16], [3.75, 0.06, 0.41], [8.39, 1.03, 5.7], [1.41, 3.03, 5.86], [10.27, 7.65, 10.33], [6.29, 1.27, 9.57], [4.76, 6.98, 6.56], [2.66, 6.77, 2.52], [7.45, 6.01, 5.67], [2.51, 8.15, 10.38], [7.32, 3.52, 0.96], [3.91, 1.49, 8.3], [3.01, 4.59, 7.87]], "Zr": [[5.76, 5.53, 3.47], [3.08, 9.55, 4.58], [5.31, 4.31, 9.48], [1.06, 10.44, 9.48], [0.41, 9.35, 2.55]]}}, "density": {"method": "The volume that VASP's r²SCAN+rVV10 gave after the learned potential's quench.", "known_error": "It was 4% from the measured density (root mean square) in 45 oxide glasses and dense films.", "g_per_cm3": 3.26}, "thermal_conductivity": {"method": "Calculated by the harmonic theory of Allen and Feldman, in r²SCAN+rVV10 without spin, by our plane-wave PAW DFT code. That relaxed the cell's atoms again at its volume, to 0.003 eV/Å, and found its force constants by perturbation theory, at 500 eV and Γ. They were interpolated to 4×4×4 wavevectors, with the long-ranged forces of the Born charges. A mode's diffusivity sums its couplings to the others by the heat flux, and we gave that sum's delta function a Gaussian's standard deviation of 1.7 meV, which is four spacings of the lower half of the modes. The modes have Bose–Einstein statistics, and the structure is frozen at every temperature. Anharmonicity, the long free paths of sound waves, any electrons' heat and a film's interfaces are left out.", "known_error": "It usually reads low, and it failed its check on films. For about 55 bulk oxide glasses at room temperature, it gave a median 0.8 of the measured value, and 0.65 to 1.1 for eight in ten. About a quarter of those were measured as diffusivities, which we multiplied by our own heat capacities. For 19 oxide and nitride films the median was 0.8 too, but that range was 0.5 to 1.6, and it predicted the changes between one laboratory's films no better than assuming none. In–Zn and In–Ga–Zn oxides read 0.45 to 0.75, and no oxide of Hf or Zr could be checked. Other temperatures are nearly unchecked, and the cold values can be much lower still, as Si₃N₄'s was at 100 K.", "at_300_k_w_per_m_k": 1.07, "along_x_y_and_z_at_300_k_w_per_m_k": [1.13, 1.01, 1.09], "by_temperature_w_per_m_k": {"100 K": 0.419, "150 K": 0.656, "200 K": 0.836, "250 K": 0.972, "300 K": 1.07, "400 K": 1.22, "500 K": 1.3, "600 K": 1.36}}, "dielectric_response": {"method": "Perturbation theory in r²SCAN+rVV10 by our DFT code, on a shifted 2×2×2 mesh, with the ions' part from the harmonic modes at Γ. One soft mode can dominate that part in a cell.", "known_error": "These weren't themselves checked against measurements. In 356 oxide cells both constants were a median 2% above those of a method in VASP, whose static constant erred by about 25% against measured oxides. That one was 1.6 to 1.8 times too high for five of nine films with much La or Zr, and only 0.4 to 0.6 of the four highest measured constants, those of Nb₂O₅, SrTa₂O₆, LaLuO₃ and a bismuth borate.", "electronic_dielectric_constant": 3.87, "static_dielectric_constant": 9.25, "mean_born_charges_e": {"N": -2.41, "O": -2.05, "Si": 3.3, "Zr": 4.56}}, "run_times": ["r²SCAN+rVV10 relaxation, perturbation theory with a field and Allen–Feldman sums in our DFT code (98 atoms): 352 s on 16 vCPUs (AMD EPYC)."]}